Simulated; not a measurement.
{"formula": "AlAs", "space_group": "F-43m", "property": "a dopant's or impurity's charge states, levels and formation energy", "of": {"defect": "interstitial P"}, "series": ["Guests between the atoms in AlAs (F-43m)", "P between the atoms in different crystals"], "results": {"r²SCAN": {"method": {"name": "r²SCAN supercell at one k-point, searched from several starting structures in PBEsol, corrected for its size, and set against HSE06's band edges, with the energies of the states that are stable or nearly so from a larger supercell of 128 atoms", "program": "VASP 6.6.1 for the supercells and the alignment of the band edges, and our DFT code for the host's permittivities, gap in HSE06 and competing phases, with our own scripts for the search, the relaxations and the size correction", "known_error": "As it's run here, against 10 measured levels of interstitials (all in Si or Ge), this method was 0.08 eV off on average, or 7% of the gap (18% at worst), where guessing mid-gap is 27% off. Any that it didn't find in the gap (2) count as at its edge. That passed our mark. The tests of the method as it's run here weren't blind: the calculation, and our rules for which values count, were refined after results on those cases had been seen, though nothing was fitted to them. Localised holes have come out as much as 0.8 eV too deep, which for Zn in Ga₂O₃ was 108% of the measured depth. Formation energies were checked only for 8 interstitial 3d metals in Si, and were 0.43 eV (16%) from measured ones on average, and mostly too low.", "formation_energies": "They are VASP's, all raised by 0.01 eV, which is our DFT code's difference from it on single points at a charge of −1, each with its own elements. That is because VASP's PAW files here are lighter."}, "values": {"host_band_gap_in_HSE06_eV": 2.09, "stable_charges": [3, 1, 0, -1], "further_charges_may_be_stable": true, "transition_levels": [{"charges": "+3/+1", "above_valence_band_eV": 0.12, "below_conduction_band_eV": 1.97}, {"charges": "+1/0", "above_valence_band_eV": null, "below_conduction_band_eV": null}, {"charges": "0/-1", "rests_on": "the carrier's orbital in the distorted cell without it, which avoids self-interaction", "above_valence_band_eV": 1.11, "below_conduction_band_eV": 0.98, "kind": "hole localised at the defect"}], "formation_energy_with_fermi_level_at_valence_band_top_eV": {"+3": 2.39, "+2": 2.59, "+1": 2.63, "0": 3.48, "-1": 4.58}, "formation_energy_with_fermi_level_in_mid_gap_eV": 3.48, "growth_for_these_energies": {"favours_the_defect": "most", "chemical_potentials_from_elements_at_0_K_eV": {"P": -0.24}, "in_equilibrium_with": ["elemental As", "solid AlP from the Materials Project"]}, "unpaired_electrons": {"+3": 0, "+1": 0, "0": 1, "-1": 0}}, "bader_charges": {"method": "Bader's partition of r²SCAN's density in our DFT code, on VASP's structures and spins, in units of e. They are usually much smaller than formal charges.", "by_the_cell's_charge": {"+3": {"guest": -2.03, "nearest_neighbours": [{"element": "Al", "count": 4, "mean_charge": 2.12, "in_the_perfect_crystal": 2.11}]}, "+1": {"guest": -1.59, "nearest_neighbours": [{"element": "Al", "count": 3, "mean_charge": 2.14, "in_the_perfect_crystal": 2.11}, {"element": "As", "count": 1, "mean_charge": -0.59, "in_the_perfect_crystal": -2.11}]}, "−1": {"guest": -1.63, "nearest_neighbours": [{"element": "Al", "count": 3, "mean_charge": 2.16, "in_the_perfect_crystal": 2.11}, {"element": "As", "count": 1, "mean_charge": -1.38, "in_the_perfect_crystal": -2.11}]}}}, "second_code": {"method": "Our DFT code repeated the stable states in r²SCAN as single points on VASP's structures and spins, with its own PAW files and its own energies of the elements. It then searched each for a lower electronic state, with the spin free and the atoms held. The structures, the band edges, any change in a larger supercell and any hydrogen-like estimate are taken from the first calculation, so those aren't checked. For a localised carrier only the closed shell at its structure was repeated, since its energy is taken from that.", "levels_above_valence_band": {"(+3/+1)": {"VASP_eV": 0.12, "dft_eV": 0.12, "difference_as_percent_of_the_gap": 0.1}, "(0/−1)": {"VASP_eV": 1.11, "dft_eV": 1.1, "difference_as_percent_of_the_gap": -0.2}}, "formation_energy_from_the_elements_in_mid_gap": {"VASP_eV": 3.23, "dft_eV": 3.24, "difference_as_percent": 0.3}, "search_by_charge": {"+3": "It found no state more than 0.05 eV lower.", "+1": "It found no state more than 0.05 eV lower.", "−1": "It found no state more than 0.05 eV lower."}}, "g0w0": {"method": "Our DFT code ran G₀W₀ from r²SCAN, without spin–orbit coupling, on the host's own cell, with a k-mesh of 4×4×4, and on the defect's closed shells, with the supercell's 54 sites and one k-point. A closed shell's quasiparticle gives the level with the atoms held, and our own code corrects that for the cell's size, taking its charge as a point. VASP's energy of the relaxation that follows is added where an electron leaves, and subtracted where one arrives. A level that takes several electrons at once is the mean of its steps. These levels weren't converged in the cell's size or checked against measurements, and a d or f level can depend strongly on the functional from which G₀W₀ starts.", "host's_gap_eV": 2.4, "levels": {"(+3/+1)": {"r²SCAN's_level_as_percent_of_HSE06's_gap": 6, "G₀W₀'s_level_above_its_valence_band_eV": 0.17, "as_percent_of_its_gap": 7, "steps": [{"from_charge": 3, "to_charge": 2, "G₀W₀'s_level_with_the_atoms_held_eV": 0.58, "r²SCAN's_relaxation_energy_eV": 0.32, "change_in_a_larger_supercell_eV": 0.01}, {"from_charge": 1, "to_charge": 2, "G₀W₀'s_level_with_the_atoms_held_eV": -0.17, "r²SCAN's_relaxation_energy_eV": 0.21, "change_in_a_larger_supercell_eV": 0.01}]}}}}, "HSE06": {"method": {"name": "HSE06 supercell at one k-point, with the atoms relaxed from where r²SCAN left them after a search in PBEsol, and corrected for its size, with r²SCAN's changes of energy in a larger supercell of 128 atoms", "program": "Our DFT code, after the semilocal runs in VASP 6.6.1, with our own scripts for the search, the relaxations and the size correction", "known_error": "As it's run here, against 9 measured levels of interstitials (all in Si or Ge), this method was 0.13 eV off on average, or 12% of the gap (28% at worst), where guessing mid-gap is 26% off. Any that it didn't find in the gap (2) count as at its edge. That missed our pass mark, since it lacked over a fifth of the levels. It gave no value for 1 more. The tests of the method as it's run here weren't blind: the calculation, and our rules for which values count, were refined after results on those cases had been seen, though nothing was fitted to them. It usually binds a localised hole less deeply than the study in r²SCAN does."}, "values": {"host_band_gap_eV": 2.09, "stable_charges": [3, 1, -1], "further_charges_may_be_stable": true, "transition_levels": [{"charges": "+3/+1", "above_valence_band_eV": 0.06, "below_conduction_band_eV": 2.03}, {"charges": "+1/-1", "above_valence_band_eV": 0.99, "below_conduction_band_eV": 1.1}]}}, "DD-RSH-CAM": {"method": {"name": "DD-RSH-CAM supercell at one k-point, with the atoms relaxed from where r²SCAN left them after a search in PBEsol, and corrected for its size, with r²SCAN's changes of energy in a larger supercell of 128 atoms", "program": "Our DFT code, after the semilocal runs in VASP 6.6.1, with our own scripts for the search, the relaxations and the size correction", "known_error": "As it's run here, against 9 measured levels of interstitials (all in Si or Ge), this method was 0.23 eV off on average, or 20% of the gap (54% at worst), and mostly too high, where guessing mid-gap is 26% off. Any that it didn't find in the gap (2) count as at its edge. That missed our pass mark, since it lacked over a fifth of the levels. It gave no value for 1 more. The tests of the method as it's run here weren't blind: the calculation, and our rules for which values count, were refined after results on those cases had been seen, though nothing was fitted to them. Localised holes have come out over 1 eV too deep, which for Li in MgO is over 150% of the measured depth."}, "values": {"host_band_gap_eV": 2.23, "stable_charges": [3, 1, -1], "further_charges_may_be_stable": true, "transition_levels": [{"charges": "+3/+1", "above_valence_band_eV": 0.16, "below_conduction_band_eV": 2.08}, {"charges": "+1/-1", "above_valence_band_eV": 1.07, "below_conduction_band_eV": 1.16}]}}}, "agreement": "The functionals r²SCAN, HSE06 and DD-RSH-CAM agree that this defect can turn positive (a donor level) or negative (an acceptor level), but not on its charges: in r²SCAN it is stable at a charge of +3, +1, 0 and −1; in HSE06 and DD-RSH-CAM at +3, +1 and −1. A level counts here however deep it is, and needn't dope the crystal. Further charges may be stable in each. Of the levels that can be compared, (+3/+1) differs most: r²SCAN, HSE06 and DD-RSH-CAM put it 6%, 3% and 7% of the way up their gaps, and differ by 4% of the gap. Levels that aren't settled in r²SCAN are left out of this comparison, and may differ more. These results aren't independent: the hybrids start from r²SCAN's structures and spins, or from each other's, and try no other charge, and r²SCAN takes HSE06's band edges.", "formation_energy_from_the_elements_in_mid_gap": {"about": "The guest comes from its element at 0 K, and any atom that it replaces returns to its own, so no compound limits their chemical potentials. The Fermi level is in the middle of HSE06's gap, and each method has its own lowest charge there. The elements have r²SCAN's structures and magnetic orders in each method, but for weak moments and moves worth under 0.05 eV, and any change that r²SCAN found in a larger supercell is added in each. Unless it's noted otherwise, the r²SCAN and rev-vdW-DF2 values are VASP's, shifted by our DFT code's difference from it on single points in r²SCAN. The HSE06 value comes from the same code and supercells as its levels, with no dispersion forces. The rev-vdW-DF2 value comes from single points in VASP on r²SCAN's structures and spins, at each charge within 0.5 eV of the lowest in r²SCAN. HSE06's and rev-vdW-DF2's formation energies haven't been checked against measurements. The charge in mid-gap is 0 in r²SCAN, −1 in HSE06.", "r²SCAN": {"program": "VASP, shifted towards our DFT code", "charge": 0, "energy_eV": 3.24}, "HSE06": {"program": "our DFT code", "charge": -1, "energy_eV": 3.23, "by_charge_with_fermi_level_at_valence_band_top_eV": {"+3": 2.18, "+1": 2.3, "−1": 4.27}}, "rev-vdW-DF2": {"no_value": "In r²SCAN the state in mid-gap has a localised carrier that this functional isn't expected to hold, so it wasn't run."}, "agreement": {"on_the_sign": "they agree", "spread_eV": 0.01, "spread_as_percent_of_the_mean_size": 0}}, "explaining_quantities": {"about": "These are for the first supercell, and the charges that came out stable, except those whose energy is only an estimate. Each functional relaxes from the last one's structure, and stops once it's predicted to gain under 8 meV more (16 in r²SCAN, after its first step), so distances may be a few hundredths of an Å off its own minimum, or still the last one's. One k-point can split bonds that should be equal, by as much as 6% for a soft centre in a narrow gap, and so a splitting of that size doesn't show a real distortion. A guest's move off its site may be false too. Orbitals are Kohn–Sham ones at the supercell's one k-point, which misses the band edges, and count from that functional's own valence-band top with no correction for the cell's charge, so they aren't transition levels. The nearest atoms needn't all be bonded.", "host_band_edges_on_r²SCAN's_structure_with_the_mean_potentials_aligned": {"r²SCAN": {"valence_band_top_eV": 0.0, "conduction_band_bottom_eV": 1.81}, "HSE06": {"valence_band_top_eV": -0.24, "conduction_band_bottom_eV": 1.85}}, "host_static_permittivity_in_r²SCAN_principal_values": [10.2, 10.2, 10.2], "r²SCAN": {"moments_and_shares": "within VASP's atomic spheres", "by_charge": {"+3": {"nearest_atoms_Å": {"Al": [2.43, 2.43, 2.43, 2.43]}, "largest_move_of_a_host_atom_Å": 3.03, "the_cell's_moment_μB": 0, "highest_filled_orbital": {"eV": -0.17, "percent_on_the_guest": 1}, "lowest_empty_orbital": {"eV": 0.91, "percent_on_the_guest": 4}}, "+1": {"nearest_atoms_Å": {"As": [2.31], "Al": [2.33, 2.39, 2.42]}, "largest_move_of_a_host_atom_Å": 1.99, "the_cell's_moment_μB": 0, "highest_filled_orbital": {"eV": 0.13, "percent_on_the_guest": 8}, "lowest_empty_orbital": {"eV": 1.43, "percent_on_the_guest": 4}}, "0": {"nearest_atoms_Å": {"Al": [2.27, 2.45, 2.45], "As": [2.28]}, "largest_move_of_a_host_atom_Å": 1.3, "percent_of_the_trapped_carrier_on_the_guest": 20}, "-1": {"nearest_atoms_Å": {"Al": [2.22, 2.42, 2.42], "As": [2.39]}, "largest_move_of_a_host_atom_Å": 1.28, "the_cell's_moment_μB": 0, "highest_filled_orbital": {"eV": 0.67, "percent_on_the_guest": 23}, "lowest_empty_orbital": {"eV": 2.45, "percent_on_the_guest": 0}}}}, "HSE06": {"moments_and_shares": "Hirshfeld's and Voronoi's, in our DFT code", "by_charge": {"+3": {"nearest_atoms_Å": {"Al": [2.42, 2.42, 2.42, 2.43]}, "largest_move_of_a_host_atom_Å": 3.05, "the_cell's_moment_μB": 0, "highest_filled_orbital": {"eV": -0.22, "percent_on_the_guest": 1}, "lowest_empty_orbital": {"eV": 1.36, "percent_on_the_guest": 3}}, "+1": {"nearest_atoms_Å": {"As": [2.31], "Al": [2.33, 2.39, 2.43]}, "largest_move_of_a_host_atom_Å": 1.98, "the_cell's_moment_μB": 0, "highest_filled_orbital": {"eV": 0.1, "percent_on_the_guest": 8}, "lowest_empty_orbital": {"eV": 1.9, "percent_on_the_guest": 7}}, "-1": {"nearest_atoms_Å": {"Al": [2.23, 2.42, 2.42], "As": [2.37]}, "largest_move_of_a_host_atom_Å": 1.27, "the_cell's_moment_μB": 0, "highest_filled_orbital": {"eV": 0.65, "percent_on_the_guest": 20}, "lowest_empty_orbital": {"eV": 2.77, "percent_on_the_guest": 1}}}}, "DD-RSH-CAM": {"moments_and_shares": "Hirshfeld's and Voronoi's, in our DFT code", "by_charge": {"+3": {"nearest_atoms_Å": {"Al": [2.42, 2.42, 2.42, 2.43]}, "largest_move_of_a_host_atom_Å": 3.05, "the_cell's_moment_μB": 0, "highest_filled_orbital": {"eV": -0.23, "percent_on_the_guest": 1}, "lowest_empty_orbital": {"eV": 1.53, "percent_on_the_guest": 3}}, "+1": {"nearest_atoms_Å": {"As": [2.3], "Al": [2.33, 2.38, 2.43]}, "largest_move_of_a_host_atom_Å": 1.98, "the_cell's_moment_μB": 0, "highest_filled_orbital": {"eV": 0.11, "percent_on_the_guest": 8}, "lowest_empty_orbital": {"eV": 2.06, "percent_on_the_guest": 7}}, "-1": {"nearest_atoms_Å": {"Al": [2.23, 2.42, 2.42], "As": [2.38]}, "largest_move_of_a_host_atom_Å": 1.27, "the_cell's_moment_μB": 0, "highest_filled_orbital": {"eV": 0.65, "percent_on_the_guest": 20}, "lowest_empty_orbital": {"eV": 2.92, "percent_on_the_guest": 1}}}}}, "structure": {"host": {"relaxed_in": "r²SCAN", "relaxed_by": "our DFT code", "cell": {"a": 5.679}, "sites": [["Al", "4a", 0, 0, 0], ["As", "4c", 0.25, 0.25, 0.25]], "starting_structure": "a measured one from the Crystallography Open Database"}, "defect_in_r²SCAN": {"supercell_vectors_Å": [[-8.518, 0.0, 8.518], [0.0, 8.518, 8.518], [-8.518, 8.518, 0.0]], "the_16_nearest_atoms_from_the_guest_by_charge_Å": {"+3": [["Al", -1.4, 1.4, 1.4], ["Al", 1.31, -1.45, 1.45], ["Al", 1.28, 1.46, -1.47], ["Al", -1.4, -1.41, -1.4], ["As", 3.05, 0.02, -0.01], ["As", -2.82, -0.01, 2.82], ["As", -2.82, 0.02, -2.82], ["As", -2.82, -2.82, 0.01], ["As", -2.82, 2.83, -0.01], ["As", -0.01, 2.83, 2.84], ["As", -0.01, -2.84, -2.83], ["As", 2.86, -2.85, 0.0], ["As", 2.86, 0.0, 2.85], ["As", 2.86, 2.85, 0.0], ["As", 0.01, -2.85, 2.86], ["As", 2.87, -0.01, -2.85]], "+1": [["As", 2.11, 0.59, -0.72], ["Al", -1.21, 1.67, 1.09], ["Al", 1.56, -1.33, 1.23], ["Al", -1.19, -1.21, -1.73], ["As", -2.57, 0.13, 2.34], ["As", 0.11, -2.75, 2.49], ["Al", 1.92, 1.89, -2.6], ["As", -2.66, -2.71, -0.41], ["As", 0.22, 3.05, 2.51], ["As", 3.02, 0.14, 2.57], ["As", 2.99, -2.62, -0.36], ["As", -2.62, 3.04, -0.37], ["As", 0.26, -2.56, -3.18], ["As", -2.6, 0.2, -3.17], ["Al", -1.25, -1.26, 3.88], ["As", 3.01, 3.02, -0.41]], "0": [["Al", 0.84, 1.95, -0.81], ["As", -1.63, 0.01, 1.6], ["Al", 0.72, -1.07, 2.08], ["Al", -2.08, -1.11, -0.68], ["As", 2.13, 0.34, -2.15], ["As", 2.14, -2.55, 0.72], ["As", -0.74, -2.55, -2.13], ["Al", 0.68, -1.09, -3.52], ["Al", 3.53, -1.08, -0.69], ["As", -0.75, 3.24, -2.13], ["As", 2.13, 3.24, 0.77], ["Al", -2.36, 2.06, 2.44], ["Al", 0.69, -3.95, -0.7], ["As", -3.52, 0.33, -2.08], ["As", 2.1, 0.35, 3.55], ["As", -0.73, -2.5, 3.55]], "-1": [["Al", 0.72, 1.98, -0.71], ["As", -1.69, 0.03, 1.69], ["Al", 0.55, -1.0, 2.13], ["Al", -2.14, -1.0, -0.55], ["As", 2.06, 0.37, -2.06], ["As", -0.84, -2.52, -2.02], ["As", 2.03, -2.52, 0.85], ["Al", 0.59, -1.07, -3.4], ["Al", 3.41, -1.07, -0.59], ["As", -0.85, 3.27, -2.03], ["As", 2.03, 3.27, 0.85], ["Al", -2.42, 2.08, 2.41], ["Al", 0.61, -3.91, -0.6], ["As", -3.62, 0.36, -1.99], ["As", 2.0, 0.36, 3.62], ["Al", -2.24, 1.79, -3.42]]}}}, "notes": {"on all the methods": ["Charges from +3 to −3 were calculated, in a supercell of 54 atoms whose images lie 12.0 Å apart. There, at one mean-value k-point, away from Γ, VASP relaxed 107 defect structures with PBEsol, and then, with r²SCAN, the best at each charge that the defect held. A relaxation stops, often at its first step in the second functional, once it is predicted to gain under 4 meV more in the first or 8 meV in the second (16 after its first step), and that gain is counted. One that runs out of steps may have up to 50 meV left. The size correction (after Kumagai and Oba) uses a static permittivity of 10.3. Of the structures in PBEsol, 60 began from random places, at charges of +3, +2, +1, 0 and −1. Where PBEsol left other forms near the best there, the lowest few were relaxed in r²SCAN too. Last, twelve in PBEsol began from the best structure of a nearby charge, which led to a lower state at a charge of +3. That stage, with its finds carried to nearby charges, lowered the first supercell's own state by 0.32 eV at +3. Since the first supercell's size can decide between close structures, one more of them, at a charge of +1, was relaxed in r²SCAN in a larger one too. No clearly lower state came of that.", "Only its likeliest places and some random ones were calculated, so a lower one may have been missed.", "A guest that takes a host atom's site, and leaves that atom between the others, can count as this defect too, but the search often misses such forms. The values aren't compared with those of the two as separate defects, which may cost less.", "At a charge of +3 and +1 it has in effect taken one As's site in the first supercell, so the atom without a site is the host's.", "Only the nearest neighbours are listed, so longer bonds may be left out.", "Every value leaves out spin–orbit coupling, which in r²SCAN narrows the host's gap by 0.09 eV (5%).", "The host was relaxed with its symmetry kept. On a coarser k-mesh that both codes took, VASP's gap with the supercell's PAW files differs from our DFT code's in HSE06 by +0.011 eV (+0.5%), and in DD-RSH-CAM by +0.055 eV (+2.5%). The conduction-band bottom is set by our DFT code's gap, so depths below it from VASP's cells would change by as much against VASP's own.", "DD-RSH-CAM's share of exact exchange comes from the electronic permittivity in r²SCAN, and wasn't made self-consistent. Fitted to the screening in the random-phase approximation on r²SCAN's bands, its inverse range is 1.19 Å⁻¹.", "The search can still miss a lower structure. In 91 settled defects of a random sample, twelve further random starting structures at each charge that they held lowered the least energy at some Fermi level by over 0.1 eV in 11, in r²SCAN's first supercell. The median of those falls was 0.4 eV (17% of the gap), and the largest 1.9 eV. Counting unstable charges too, 27 of 424 states fell by over 0.1 eV. This record's values include no such further random structures.", "At a charge of +3, the search's last stage replaced its earlier state, for a gain of under 0.5 eV. That earlier state could still be the lower in a larger supercell or a hybrid.", "To scale any error here, 0.1 eV is 4.8% of this crystal's gap in HSE06. The tests and other runs of ours that the methods' notes cite mostly used earlier builds of the programs."], "on r²SCAN": ["Aligned by the mean electrostatic potential, HSE06's valence-band top lies 0.24 eV below r²SCAN's, and its conduction-band bottom 0.05 eV above r²SCAN's, whose gap is 1.81 eV with the supercell's settings. Unless it is said below, a deep level stays put while those edges move, so its depth changes by that edge's shift.", "With r²SCAN, VASP also relaxed the states that are stable or nearly so in a larger supercell, of 128 atoms whose images lie 16.1 Å apart, and corrected them likewise. That changed their energies by +0.03 eV at +3, +0.04 eV at +2, +0.05 eV at +1, +0.11 eV at 0, +0.17 eV at 0 with the hole trapped and +0.04 eV at −1. The results include those changes, while the structures and the relaxation that follows a capture are the first cell's. Any other charge takes the change of the nearest one that was repeated without a trapped carrier. Counting from the valence-band top, the first cell alone gave (+3/+1) at 0.11 eV; (+1/0) unsettled at 0.73 eV; (0/−1) at 1.24 eV. A still larger cell might move (0/−1) and the formation energy by up to as much again, either way.", "The level (+3/+1) takes more than one electron at once, but there the charge +2 lies 0.08 eV higher, so near that a negative U isn't shown. The level (+1/0) isn't settled, since if the localised hole comes out too deep, it comes out too near the valence band. The crossing (+1/−1) doesn't depend on that, and lies 0.98 eV above the valence-band top. At the level (0/−1) the hole is localised on and around one As (one with 3 Al neighbours). Its energy is taken from the orbital that it empties, in the distorted cell with that orbital filled, since r²SCAN would spread it out, and moves with the valence-band top from r²SCAN to HSE06.", "At a charge of −1, it has 3 Al at 2.22 to 2.42 Å and 1 As at 2.39 Å, and one As atom has moved 1.3 Å away from it. At a charge of +1, it has 1 As at 2.31 Å and 3 Al at 2.33 to 2.42 Å, and one As atom has moved 2.0 Å away from it, and two As have formed a bond of 2.62 Å. At a charge of +3, it has 4 Al at 2.43 Å, and one As atom has moved 3.0 Å away from it, and two As have formed a bond of 2.65 Å. At a charge of 0 the defect has the localised hole. 37% of its orbital is on one As, with 20% on one P and 17% in all on two more As, up to 4.6 Å away. The first As's 3 bonds to Al, of 2.29 to 2.51 Å, lengthen by between 0.05 and 0.13 Å.", "From its element at 0 K, whatever else that would form, it costs 0.24 eV less.", "The following capture's numbers are only for information, and aren't settled, since the carrier is loosely trapped, and in an earlier test in GaN such a one's emission came out 0.8 eV too low, or 23% of its gap. At a charge of 0 the defect can capture an electron from the conduction-band bottom, which frees 0.98 eV. The atoms then move, by 1.9 amu^½ Å in mass-weighted distance, and give 0.24 eV to phonons, so the emission peaks at 0.74 eV. Of that relaxation, 0.06 eV is the correction for the cell's size, mostly for the ions' polarisation beyond it. The motion and its forces are only those within the cell. By the forces that set off that motion, the phonons' mean energy is 39 meV, and so the Huang–Rhys factor is 6.3. That makes the band 0.23 eV wide at half its height in the cold, and 0.29 eV at 300 K. The two states' parabolas cross 0.56 eV up, which is the classical barrier to capture without light. Any error in HSE06's gap passes into these energies.", "That near the valence-band top, and at so high a charge, (+3/+1) may not lie in the gap at all, given the error of the correction for the cell's size. The search stops at a charge of +3, though the defect may have more electrons to lose. So a level may be missing, and the formation energy too high where the Fermi level is low.", "These numbers aren't settled, and are only for information. Counted from the valence-band top, the runs put the level (+1/0) at 0.85 eV.", "With the Fermi level at the valence-band top, the formation energy is 8.16 eV at a charge of −2 and 10.86 eV at −3. By these runs those charges are never stable, and in a larger cell the defect may not keep them.", "The size correction reaches 1.8 eV in the first supercell, so the energy at a charge of +3 is less sure. The level (+3/+1) lies inside r²SCAN's own valence band, and would leave the gap if it moved with that edge to HSE06's. In GaN, two holes that spread as far over their neighbours as this one still came out about 0.2 eV too deep, or 6% of its gap, in the larger supercell. The charge 0 is stable by only 0.13 eV, which is within this method's error, so it may not be stable at all.", "The chemical potentials rest on energies at 0 K in r²SCAN, by our DFT code, of the elements, the host and any competing phases, each relaxed within its symmetry and searched for lower magnetic states in small cells. Those phases were picked from lists of known and predicted crystals by earlier calculations and learned potentials' estimates, so one may have been missed. Unmeasured cells that seem to be only the host with a little of the guest weren't counted."], "on HSE06": ["Our DFT code then relaxed the perfect cell and eight of the defect's structures in HSE06, on the same lattice. The perfect cell's atoms hardly moved. The valence-band top is the perfect cell's highest level, moved by HSE06's step from its k-point to the true top, and the gap of 2.1 eV is HSE06's by our DFT code.", "At each structure's end our DFT code searched for a lower electronic state, with the net spin free. The atoms were held in that search, so it can miss a state that is lower only once they have moved. For the states that count it found none more than 0.03 eV lower.", "With r²SCAN, VASP also relaxed the states that are stable or nearly so in a larger supercell, of 128 atoms whose images lie 16.1 Å apart, and corrected them likewise. That changed their energies by +0.03 eV at +3, +0.04 eV at +2, +0.05 eV at +1, +0.17 eV at 0 and +0.04 eV at −1. HSE06 wasn't run in that cell, and its energies at those charges are given the same changes. A still larger cell might move a level by up to as much again, either way. Any other charge takes the change of the nearest one that was repeated without a trapped carrier. Where its own hole is spread and not trapped, that state takes the change of the one without it.", "As the Fermi level rises through the gap, the defect's charge goes from +3 to +1, then −1. (+3/+1) lies 0.06 eV above the valence-band top and 2.03 eV below the conduction-band bottom. It takes more than one electron at once, but there the charge +2 lies 0.07 eV higher, so near that a negative U isn't shown. (+1/−1) lies 0.99 eV above the valence-band top and 1.10 eV below the conduction-band bottom. It takes more than one electron at once, but there the charge 0 lies 0.01 eV higher, so near that a negative U isn't shown.", "Counting from the valence-band top, the study from r²SCAN's energies, in the same gap, has (+3/+1) at 0.12 eV; (+1/0) unsettled at 0.85 eV; (0/−1) at 1.11 eV. That study's energy at a charge of 0 isn't plain r²SCAN's, whose self-interaction tends to spread a carrier. The trapped hole's energy is taken from its orbital, as calculated in the same structure without that carrier.", "At a charge of −1, it has 3 Al at 2.23 to 2.42 Å and 1 As at 2.37 Å, and one As atom has moved 1.3 Å away from it. At a charge of +1, it has 1 As at 2.31 Å and 3 Al at 2.33 to 2.43 Å, and one As atom has moved 2.0 Å away from it, and two As have formed a bond of 2.60 Å. At a charge of +3, it has 4 Al at 2.42 Å, and one As atom has moved 3.0 Å away from it, and two As have formed a bond of 2.62 Å.", "The defect's own relaxation in HSE06 gained 0.03 eV at +3, 0.01 eV at +2, 0.01 eV at +1, 0.01 eV at 0, 0.01 eV at −1, 0.00 eV at −2 and 0.01 eV at −3. With self-interaction taken out, the study in r²SCAN traps a hole 1.11 eV from the valence-band top, at a charge of 0. Methods can differ by half an eV or more on such a carrier, even on one structure.", "The following capture's numbers are only for information, and aren't settled, since one of its two states isn't counted as stable. At a charge of +1 the defect can capture an electron from the conduction-band bottom, which frees 1.09 eV. The atoms then move, by 13.5 amu^½ Å in mass-weighted distance, and give 0.60 eV to phonons, so the emission peaks at 0.49 eV. Of that relaxation, 0.04 eV is the correction for the cell's size, mostly for the ions' polarisation beyond it. The motion and its forces are only those within the cell. By the forces that set off that motion, the phonons' mean energy is 23 meV, and so the Huang–Rhys factor is 26. That makes the band 0.28 eV wide at half its height in the cold, and 0.43 eV at 300 K. The two states' parabolas cross 0.10 eV up, which is the classical barrier to capture without light. Any error in HSE06's gap passes into these energies. The two charges' structures weren't found in matching places and orientations, and copies that are alike in the crystal can differ in energy in this supercell at its one k-point. So the final state was relaxed again from its copy nearest the initial structure, and ended 0.19 eV higher. The forces lead towards that copy, so the relaxation and distance above are to it. This capture is at the level (+1/0), 1.00 eV above the valence-band top and 1.09 eV below the conduction-band bottom. That isn't among the levels above, since the state at a charge of 0 misses being stable by 0.01 eV where it comes nearest. In that state, with one unpaired electron and 53% of the atoms' spin on one As and one P, it has 3 Al at 2.28 to 2.46 Å and 1 As at 2.28 Å, and one As atom has moved 1.3 Å away from it.", "That near the valence-band top, and at so high a charge, (+3/+1) may not lie in the gap at all, given the error of the correction for the cell's size. The search stops at a charge of +3, though the defect may have more electrons to lose. So a level may be missing where the Fermi level is low."], "on DD-RSH-CAM": ["Our DFT code then relaxed the perfect cell and eight of the defect's structures in DD-RSH-CAM, on the same lattice. The perfect cell's atoms hardly moved. The valence-band top is the perfect cell's highest level, moved by DD-RSH-CAM's step from its k-point to the true top, and the gap of 2.2 eV is DD-RSH-CAM's by our DFT code. DD-RSH-CAM's share of exact exchange falls from 100% at short range to 12% at long range, which is the inverse of the crystal's electronic permittivity, and is half way between at 0.4 Å.", "At each structure's end our DFT code searched for a lower electronic state, with the net spin free. The atoms were held in that search, so it can miss a state that is lower only once they have moved. For the states that count it found none more than 0.03 eV lower.", "With r²SCAN, VASP also relaxed the states that are stable or nearly so in a larger supercell, of 128 atoms whose images lie 16.1 Å apart, and corrected them likewise. That changed their energies by +0.03 eV at +3, +0.04 eV at +2, +0.05 eV at +1, +0.17 eV at 0 and +0.04 eV at −1. DD-RSH-CAM wasn't run in that cell, and its energies at those charges are given the same changes. A still larger cell might move a level by up to as much again, either way. Any other charge takes the change of the nearest one that was repeated without a trapped carrier. Where its own hole is spread and not trapped, that state takes the change of the one without it.", "As the Fermi level rises through the gap, the defect's charge goes from +3 to +1, then −1. (+3/+1) lies 0.16 eV above the valence-band top and 2.08 eV below the conduction-band bottom. It takes more than one electron at once, but there the charge +2 lies 0.07 eV higher, so near that a negative U isn't shown. (+1/−1) lies 1.07 eV above the valence-band top and 1.16 eV below the conduction-band bottom. It takes more than one electron at once, but there the charge 0 lies 0.01 eV higher, so near that a negative U isn't shown.", "Counting from the valence-band top, the study from r²SCAN's energies, in HSE06's gap of 2.1 eV, has (+3/+1) at 0.12 eV; (+1/0) unsettled at 0.85 eV; (0/−1) at 1.11 eV. That puts (+3/+1) 1.97 eV and (0/−1) 0.98 eV below HSE06's conduction-band bottom. That study's energy at a charge of 0 isn't plain r²SCAN's, whose self-interaction tends to spread a carrier. The trapped hole's energy is taken from its orbital, as calculated in the same structure without that carrier.", "At a charge of −1, it has 3 Al at 2.23 to 2.42 Å and 1 As at 2.38 Å, and one As atom has moved 1.3 Å away from it. At a charge of +1, it has 1 As at 2.30 Å and 3 Al at 2.33 to 2.43 Å, and one As atom has moved 2.0 Å away from it, and two As have formed a bond of 2.60 Å. At a charge of +3, it has 4 Al at 2.42 Å, and one As atom has moved 3.0 Å away from it, and two As have formed a bond of 2.62 Å.", "The defect's own relaxation in DD-RSH-CAM gained 0.03 eV at +3, 0.01 eV at +2, 0.01 eV at +1, 0.01 eV at 0, 0.01 eV at −1, 0.01 eV at −2 and 0.01 eV at −3. With self-interaction taken out, the study in r²SCAN traps a hole 1.11 eV from the valence-band top, at a charge of 0. Methods can differ by half an eV or more on such a carrier, even on one structure.", "The following capture's numbers are only for information, and aren't settled, since one of its two states isn't counted as stable. At a charge of +1 the defect can capture an electron from the conduction-band bottom, which frees 1.15 eV. The atoms then move, by 13.6 amu^½ Å in mass-weighted distance, and give 0.79 eV to phonons, so the emission peaks at 0.36 eV. Of that relaxation, 0.04 eV is the correction for the cell's size, mostly for the ions' polarisation beyond it. The motion and its forces are only those within the cell. Any error in DD-RSH-CAM's gap passes into these energies. So this capture's relaxation probably includes a step from one well to another, which one pair of parabolas doesn't describe, and no phonon energy, Huang–Rhys factor, barrier or width is given. This capture is at the level (+1/0), 1.08 eV above the valence-band top and 1.15 eV below the conduction-band bottom. That isn't among the levels above, since the state at a charge of 0 misses being stable by 0.01 eV where it comes nearest. In that state, with one unpaired electron and 53% of the atoms' spin on one As and one P, it has 3 Al at 2.28 to 2.46 Å and 1 As at 2.28 Å, and one As atom has moved 1.3 Å away from it.", "That near the valence-band top, and at so high a charge, (+3/+1) may not lie in the gap at all, given the error of the correction for the cell's size. The search stops at a charge of +3, though the defect may have more electrons to lose. So a level may be missing where the Fermi level is low."]}, "run_times": ["HSE06 single point, with a search for lower states, in our DFT code, 2 runs (54 to 55 atoms): 133 to 472 s each on 8 vCPUs (AMD EPYC, Intel Xeon).", "HSE06 relaxation, with a search for lower states, in our DFT code, 10 runs (54 to 55 atoms): 56 to 1,117 s each on 8 vCPUs (AMD EPYC, Intel Xeon).", "HSE06 band edges of the host in our DFT code (2 atoms): 4 s on 16 vCPUs (AMD EPYC).", "DD-RSH-CAM single point, with a search for lower states, in our DFT code, 2 runs (54 to 55 atoms): 137 to 172 s each on 8 vCPUs (AMD EPYC).", "DD-RSH-CAM relaxation, with a search for lower states, in our DFT code, 10 runs (54 to 55 atoms): 70 to 1,092 s each on 8 vCPUs (AMD EPYC, Intel Xeon).", "DD-RSH-CAM band edges of the host in our DFT code (2 atoms): 8 s on 16 vCPUs (AMD EPYC).", "HSE06 single point of a reference in our DFT code (4 atoms): 9 s on 8 vCPUs (AMD EPYC).", "r²SCAN single point, with a search for lower states, in our DFT code, 5 runs (54 to 55 atoms): 31 to 116 s each on 8 vCPUs (AMD EPYC, Intel Xeon).", "r²SCAN single point of a reference in our DFT code (4 atoms): 3 s on 8 vCPUs (AMD EPYC).", "G₀W₀ of the host in our DFT code (2 atoms): 13 s on 16 vCPUs (Intel Xeon).", "G₀W₀ of a doped supercell in our DFT code, 2 runs (55 atoms): 87 to 115 s each on 16 vCPUs (Intel Xeon)."]}